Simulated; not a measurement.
{"formula": "La2AgAu3In4", "space_group": "P-4m2", "property": "orbital make-up of the electronic states", "method": {"name": "r²SCAN, with Löwdin's projections of the states", "program": "our DFT code", "known_error": "In our tests on 61 crystals, our DFT code and VASP agreed within 0.05 eV on a centre and 1 point on a share nine times in ten, but another choice of orbitals often changes a share by 10 to 60% of itself, and typically moves a centre by 0.1 eV, or by 0.3 for an early metal's d and 0.7 for a metal's p."}, "notes": ["Our DFT code projects the states on free atoms' orbitals, made orthogonal by Löwdin's method, and our own script averages over energy, so counts and shares are approximate.", "A shell's centre is the mean energy of the middle 80% of its filled states, over all its element's atoms, and its marks are the means around their 10% and 90% points. Its count includes its share of the bonds, so a formally empty shell has one too.", "Energies are from the Fermi level, and states are counted down to −12 eV, or −17 for La 5d, In 5s and In 5p. A shell may have gaps between its marks, so its centre is a mean and needn't be a level. Weight in a distant band can pull a mark far out, and the centre too.", "Densities of states are of both spins, and are converged to about 5%, except beside narrow peaks and in dips. Those at the Fermi level are averaged over about 0.1 eV, so beside a steep edge they take in its tail.", "The rest of the states lies in shells that aren't named, such as most elements' outer s, or in no orbital, as between the atoms. Most metals' empty p shells aren't projected on, so their neighbours' counts and shares take in part of that weight.", "The d shell of La is wide enough to take in part of the neighbours' states, so its weight in the filled states and at the Fermi level can be too high.", "The f shell of La is empty in the free atom, so its count is mixed in from other states, and its weight in the filled states and at the Fermi level depends much on the projection.", "These states are calculated without spin–orbit coupling, which would split Au 5d and In 5p."], "structure": {"cell": {"a": 4.587, "c": 11.493}, "sites": [["La", "2g", 0, 0.5, 0.2473], ["Ag", "1a", 0, 0, 0], ["Au", "1b", 0.5, 0.5, 0], ["Au", "2g", 0, 0.5, 0.6378], ["In", "1c", 0.5, 0.5, 0.5], ["In", "1d", 0, 0, 0.5], ["In", "2g", 0, 0.5, 0.8695]], "relaxed_in": "r²SCAN", "starting_structure": "a calculated one from the Alexandria database"}, "values": {"filled_shells": {"La 5d": {"electrons_per_atom": 2.0, "centre_eV": -2.04, "lower_mark_eV": -6.2, "upper_mark_eV": -0.2}, "La 4f": {"electrons_per_atom": 0.1, "centre_eV": -1.49, "lower_mark_eV": -5.0, "upper_mark_eV": -0.1}, "Ag 4d": {"electrons_per_atom": 9.7, "centre_eV": -5.0, "lower_mark_eV": -5.8, "upper_mark_eV": -4.1}, "Au 5d": {"electrons_per_atom": 9.6, "centre_eV": -4.89, "lower_mark_eV": -5.8, "upper_mark_eV": -3.9}, "In 5s": {"electrons_per_atom": 1.2, "centre_eV": -5.78, "lower_mark_eV": -8.3, "upper_mark_eV": -1.7}, "In 5p": {"electrons_per_atom": 2.3, "centre_eV": -2.68, "lower_mark_eV": -6.3, "upper_mark_eV": -0.4}}, "states_at_the_fermi_level_per_eV_per_atom": 0.54, "mean_states_per_eV_per_atom_in_ranges_from_the_fermi_level": {"−1.5 to 0 eV": 0.54, "−0.3 to 0 eV": 0.56, "0 to 0.3 eV": 0.51, "0 to 1.5 eV": 0.45}, "shares_at_the_fermi_level_percent": {"In 5p": 40, "La 5d": 38, "Au 5d": 6, "La 4f": 4, "In 5s": 3, "Ag 4d": 1, "the rest": 8}, "states_at_the_fermi_level_per_eV_per_atom_of_its_element": {"La 5d": 1.01, "La 4f": 0.12, "Ag 4d": 0.078, "Au 5d": 0.1, "In 5s": 0.044, "In 5p": 0.54}}, "ground_state": {"method": "r²SCAN", "program": "our DFT code", "energy_above_hull_meV_per_atom": 28, "magnetic_order": "none"}, "notes_on_the_results": {"notes": ["Within 1.5 eV of the Fermi level the density of states, per eV and atom and averaged over about 0.1 eV, is highest (1.72) at the upper end of that range. Within 1.5 eV of the Fermi level it is lowest (0.35) at +1.00 eV."]}, "run_times": {"this_property": ["Our DFT code, r²SCAN single point with density of states (10 atoms, 192 k-points, 1,176-point k-mesh for the density of states): 35 s on 16 vCPUs (AMD EPYC)."]}}